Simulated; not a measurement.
{"formula": "Sr10Bi4O3", "space_group": "I4/mmm", "property": "surface energy and work function", "of": {"face": "(0 0 1)", "terminations": ["Sr2O, with SrBi at 2.60 Å beneath it as cut", "SrBi, with O at 2.50 Å beneath it as cut"]}, "method": {"name": "r²SCAN+rVV10 on a slab", "program": "dft", "known_error": "In our r²SCAN tests, work functions were 0.2 eV too low on average and up to 0.7 (37 faces of 16 crystals), and five elements' mean surface energies within 21% of measurement; compounds' are untested."}, "notes": ["The surface stress is rough: in our test on one face of a metal, it went from 0.8 to 1.9 N/m with the mesh and the thickness.", "The cut breaks 15.6 Sr–Bi (3.63 Å) and 3.9 Sr–O (2.61 Å) bonds per nm², for the two new faces together.", "The slab's two sides differ, so its energy and stress are their means, and any pair of numbers is in the order of the terminations.", "The slab is bare and stoichiometric. A learned potential (PET-OMat) chose its cut and starting positions, from which r²SCAN+rVV10 relaxed it, with its middle held. A reconstruction may have been missed, and no other thickness was tried.", "The values leave out spin–orbit coupling."], "caution": "Some of these results are doubtful; see the notes after them.", "values": {"mean_surface_energy_J_per_m2": 0.27, "work_function_eV": [3.03, 2.24], "mean_tensile_surface_stress_averaged_over_directions_N_per_m": 1.5, "outer_atoms_move_out_from_slab_middle_A": [{"Sr": 0.32, "O": -0.11}, {"Sr": 0.15, "Bi": -0.17}]}, "structure": {"cell": {"a": 5.062, "c": 38.423}, "sites": [["Sr", "4c", 0, 0.5, 0], ["Sr", "4e", 0, 0, 0.068], ["Sr", "4e", 0, 0, 0.2138], ["Sr", "8g", 0, 0.5, 0.1363], ["Bi", "4e", 0, 0, 0.3017], ["Bi", "4e", 0, 0, 0.4325], ["O", "2a", 0, 0, 0], ["O", "4e", 0, 0, 0.1329]], "relaxed_in": "r²SCAN+rVV10", "starting_structure": "a calculated one from the Alexandria database", "slab": {"atoms": 17, "thickness_A": 19.2, "surface_cell": {"a": 5.06, "b": 5.06, "gamma": 90.0}}}, "ground_state": {"method": "r²SCAN+rVV10", "program": "dft", "energy_above_hull_meV_per_atom": 78, "magnetic_order": "none"}, "notes_on_the_results": {"notes": ["Those differ slightly, which adds to the error of any difference between the runs, and can by itself fail a check.", "The atoms of so soft a crystal can stay where the learned potential left them, with forces under the limit, so the outer atoms' moves are unsure.", "Another cut of this face gives 0.39 J/m², as the mean of its two sides."]}, "run_times": {"this_property": ["The learned potential PET-OMat, first guess at the structure, which DFT may not use (17 atoms): 16 s on 4 vCPUs (Intel Xeon).", "The learned potential PET-OMat, screening and relaxations of candidate slabs, 4 runs: from 2.2 min (at most 112 atoms, 1 face) to 7.5 min (at most 112 atoms, 12 faces) on 16 vCPUs (AMD EPYC), summing to 16 min.", "r²SCAN+rVV10 relaxation in a fixed cell (17 atoms, 64 k-points, cell with vacuum, 5 steps): 2.5 min on 4 vCPUs (Intel Xeon Platinum 8175M).", "r²SCAN+rVV10 relaxation in a fixed cell (51 atoms, 16 k-points, cell with vacuum, 6 steps): 14 min on 16 vCPUs (Intel Xeon).", "r²SCAN+rVV10 relaxation in a fixed cell, 3 runs (cell with vacuum): from 13 s (51 atoms, 16 k-points, 10 steps) to 18 s (102 atoms, 8 k-points, 11 steps) on one H100 GPU, summing to 46 s.", "r²SCAN+rVV10 single point, 4 runs (17 atoms): from 67 s (121 k-points, cell with vacuum) to 16 min (462 k-points) on 4 vCPUs, summing to 22 min.", "r²SCAN+rVV10 single point, 3 runs (cell with vacuum): from 2.5 min (51 atoms, 33 k-points) to 6.3 min (102 atoms, 22 k-points) on 16 vCPUs, summing to 12 min.", "r²SCAN+rVV10 single point, 3 runs: from 5 s (34 atoms, 286 k-points) to 11 s (102 atoms, 18 k-points, cell with vacuum) on one H100 GPU, summing to 22 s.", "r²SCAN+rVV10 relaxation in a fixed cell (17 atoms, 64 k-points, cell with vacuum, 6 steps): 5.8 min on 4 vCPUs (AMD EPYC 9R45).", "r²SCAN+rVV10 single point (17 atoms, 121 k-points, cell with vacuum): 2.7 min on 4 vCPUs (Intel Xeon 6975P-C).", "Together these used 13 vCPU-hours and 68 s of an H100.", "These runs were for 6 cuts of its faces together."]}}